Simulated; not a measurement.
{"series": "on bare Rh(111): HfL₄ dissociates at its bond to L", "what_changes": "the ligand L", "about": "These values are gathered from the members' own records, and the series may have further members that aren't given here. A pair of members is compared in the methods that have both. The methods disagree on it if two put it in opposite orders, each by more than any stated margin, and it's otherwise too close to tell if one is within that margin. Signs are counted likewise. A percentage is null where the mean size is within the margin. Agreement between methods doesn't show that they're right.", "quantities": [{"quantity": "the barrier from the lowest earlier minimum on the surface to the saddle, in eV", "methods_and_checks": ["Plane-wave PAW DFT on slabs in the DFT code, with no zero-point terms. A learned potential proposed the structures, r²SCAN+rVV10 converged them, and any other method is a single point on those. This sort of step missed our check against measurements. Against 10 barriers from the gas to the dissociation of H₂, CH₄ and NH₃ on elemental metals, derived from experiments, r²SCAN+rVV10 was off by 0.34 eV on average (55% of their mean size), and too low in 9. Of 24 differences over 0.3 eV between those cases, r²SCAN+rVV10 had the right sign in 24, and was off by 0.26 eV (35%) on average. Most of the references are for a rigid face, where ours relaxes. That of H₂ on Ru is on the way in from the gas, where ours is a later saddle. No precursor was checked. RPBE has no dispersion term, so can put a state that dispersion binds, as it does a large adsorbed molecule, far too high. The methods' agreement is therefore also counted without it."], "members": [{"member": "Cl", "note": "Its own record lists a doubt.", "r²SCAN+rVV10": 0.16, "rev-vdW-DF2": 0.15, "RPBE": 0.25}, {"member": "NMe₂", "note": "Its own record lists a doubt.", "r²SCAN+rVV10": 0.83, "rev-vdW-DF2": 0.78, "RPBE": 0.79}], "agreement": {"margin": 0.03, "all methods but RPBE": {"on_each_member's_sign": {"agree": 2, "disagree": 0}, "on_each_pair's_order": {"agree": 1, "disagree": 0}}, "all methods": {"on_each_member's_sign": {"agree": 2, "disagree": 0}, "on_each_pair's_order": {"agree": 1, "disagree": 0}}, "rev-vdW-DF2 against r²SCAN+rVV10": {"on_each_member's_sign": {"agree": 2, "disagree": 0}, "on_each_pair's_order": {"agree": 1, "disagree": 0}, "mean_difference": -0.03, "mean_absolute_difference_as_percent_of_the_mean_size": 6.1, "mean_absolute_difference_in_changes_between_members_as_percent_of_their_mean_size": 6.0}, "RPBE against r²SCAN+rVV10": {"on_each_member's_sign": {"agree": 2, "disagree": 0}, "on_each_pair's_order": {"agree": 1, "disagree": 0}, "mean_difference": 0.025, "mean_absolute_difference_as_percent_of_the_mean_size": 13.1, "mean_absolute_difference_in_changes_between_members_as_percent_of_their_mean_size": 19.4}}}, {"quantity": "the largest rise on the whole way from the reactants to the products, any desorption included, in eV", "methods_and_checks": ["Plane-wave PAW DFT on slabs in the DFT code, with no zero-point terms. A learned potential proposed the structures, r²SCAN+rVV10 converged them, and any other method is a single point on those. This sort of step missed our check against measurements. Against 10 barriers from the gas to the dissociation of H₂, CH₄ and NH₃ on elemental metals, derived from experiments, r²SCAN+rVV10 was off by 0.34 eV on average (55% of their mean size), and too low in 9. Of 24 differences over 0.3 eV between those cases, r²SCAN+rVV10 had the right sign in 24, and was off by 0.26 eV (35%) on average. Most of the references are for a rigid face, where ours relaxes. That of H₂ on Ru is on the way in from the gas, where ours is a later saddle. No precursor was checked. RPBE has no dispersion term, so can put a state that dispersion binds, as it does a large adsorbed molecule, far too high. The methods' agreement is therefore also counted without it."], "members": [{"member": "Cl", "note": "Its own record lists a doubt.", "r²SCAN+rVV10": 0.16, "rev-vdW-DF2": 0.15, "RPBE": 0.25}, {"member": "NMe₂", "note": "Its own record lists a doubt.", "r²SCAN+rVV10": 0.83, "rev-vdW-DF2": 0.78, "RPBE": 1.12}], "agreement": {"margin": 0.03, "all methods but RPBE": {"on_each_member's_sign": {"agree": 2, "disagree": 0}, "on_each_pair's_order": {"agree": 1, "disagree": 0}}, "all methods": {"on_each_member's_sign": {"agree": 2, "disagree": 0}, "on_each_pair's_order": {"agree": 1, "disagree": 0}}, "rev-vdW-DF2 against r²SCAN+rVV10": {"on_each_member's_sign": {"agree": 2, "disagree": 0}, "on_each_pair's_order": {"agree": 1, "disagree": 0}, "mean_difference": -0.03, "mean_absolute_difference_as_percent_of_the_mean_size": 6.1, "mean_absolute_difference_in_changes_between_members_as_percent_of_their_mean_size": 6.0}, "RPBE against r²SCAN+rVV10": {"on_each_member's_sign": {"agree": 2, "disagree": 0}, "on_each_pair's_order": {"agree": 1, "disagree": 0}, "mean_difference": 0.19, "mean_absolute_difference_as_percent_of_the_mean_size": 38.4, "mean_absolute_difference_in_changes_between_members_as_percent_of_their_mean_size": 29.9}}}, {"quantity": "the saddle's energy from the gas, in eV", "methods_and_checks": ["Plane-wave PAW DFT on slabs in the DFT code, with no zero-point terms. A learned potential proposed the structures, r²SCAN+rVV10 converged them, and any other method is a single point on those. This sort of step missed our check against measurements. Against 10 barriers from the gas to the dissociation of H₂, CH₄ and NH₃ on elemental metals, derived from experiments, r²SCAN+rVV10 was off by 0.34 eV on average (55% of their mean size), and too low in 9. Of 24 differences over 0.3 eV between those cases, r²SCAN+rVV10 had the right sign in 24, and was off by 0.26 eV (35%) on average. Most of the references are for a rigid face, where ours relaxes. That of H₂ on Ru is on the way in from the gas, where ours is a later saddle. No precursor was checked. RPBE has no dispersion term, so can put a state that dispersion binds, as it does a large adsorbed molecule, far too high. The methods' agreement is therefore also counted without it."], "members": [{"member": "Cl", "note": "Its own record lists a doubt.", "r²SCAN+rVV10": -2.52, "rev-vdW-DF2": -1.98, "RPBE": -0.05}, {"member": "NMe₂", "note": "Its own record lists a doubt.", "r²SCAN+rVV10": -3.24, "rev-vdW-DF2": -2.5, "RPBE": 1.12}], "agreement": {"margin": 0.03, "all methods but RPBE": {"on_each_member's_sign": {"agree": 2, "disagree": 0}, "on_each_pair's_order": {"agree": 1, "disagree": 0}}, "all methods": {"on_each_member's_sign": {"agree": 1, "disagree": 1}, "on_each_pair's_order": {"agree": 0, "disagree": 1}}, "rev-vdW-DF2 against r²SCAN+rVV10": {"on_each_member's_sign": {"agree": 2, "disagree": 0}, "on_each_pair's_order": {"agree": 1, "disagree": 0}, "mean_difference": 0.64, "mean_absolute_difference_as_percent_of_the_mean_size": 22.2, "mean_absolute_difference_in_changes_between_members_as_percent_of_their_mean_size": 27.8}, "RPBE against r²SCAN+rVV10": {"on_each_member's_sign": {"agree": 1, "disagree": 1}, "on_each_pair's_order": {"agree": 0, "disagree": 1}, "mean_difference": 3.42, "mean_absolute_difference_as_percent_of_the_mean_size": 118.6, "mean_absolute_difference_in_changes_between_members_as_percent_of_their_mean_size": 262.5}}}, {"quantity": "the adsorption energy, in eV", "methods_and_checks": ["Plane-wave PAW DFT on slabs in the DFT code, with no zero-point terms. A learned potential proposed the structures, r²SCAN+rVV10 converged them, and any other method is a single point on those. This sort of step missed our check against measurements. Against 10 barriers from the gas to the dissociation of H₂, CH₄ and NH₃ on elemental metals, derived from experiments, r²SCAN+rVV10 was off by 0.34 eV on average (55% of their mean size), and too low in 9. Of 24 differences over 0.3 eV between those cases, r²SCAN+rVV10 had the right sign in 24, and was off by 0.26 eV (35%) on average. Most of the references are for a rigid face, where ours relaxes. That of H₂ on Ru is on the way in from the gas, where ours is a later saddle. No precursor was checked. RPBE has no dispersion term, so can put a state that dispersion binds, as it does a large adsorbed molecule, far too high. The methods' agreement is therefore also counted without it."], "members": [{"member": "Cl", "note": "Its own record lists a doubt.", "r²SCAN+rVV10": -2.68, "rev-vdW-DF2": -2.13, "RPBE": -0.3}, {"member": "NMe₂", "note": "Its own record lists a doubt.", "r²SCAN+rVV10": -4.06, "rev-vdW-DF2": -3.27, "RPBE": 0.33}], "agreement": {"margin": 0.03, "all methods but RPBE": {"on_each_member's_sign": {"agree": 2, "disagree": 0}, "on_each_pair's_order": {"agree": 1, "disagree": 0}}, "all methods": {"on_each_member's_sign": {"agree": 1, "disagree": 1}, "on_each_pair's_order": {"agree": 0, "disagree": 1}}, "rev-vdW-DF2 against r²SCAN+rVV10": {"on_each_member's_sign": {"agree": 2, "disagree": 0}, "on_each_pair's_order": {"agree": 1, "disagree": 0}, "mean_difference": 0.67, "mean_absolute_difference_as_percent_of_the_mean_size": 19.9, "mean_absolute_difference_in_changes_between_members_as_percent_of_their_mean_size": 17.4}, "RPBE against r²SCAN+rVV10": {"on_each_member's_sign": {"agree": 1, "disagree": 1}, "on_each_pair's_order": {"agree": 0, "disagree": 1}, "mean_difference": 3.38, "mean_absolute_difference_as_percent_of_the_mean_size": 100.4, "mean_absolute_difference_in_changes_between_members_as_percent_of_their_mean_size": 145.7}}}, {"quantity": "the reaction energy, in eV", "methods_and_checks": ["Plane-wave PAW DFT on slabs in the DFT code, with no zero-point terms. A learned potential proposed the structures, r²SCAN+rVV10 converged them, and any other method is a single point on those. This sort of step missed our check against measurements. Against 10 barriers from the gas to the dissociation of H₂, CH₄ and NH₃ on elemental metals, derived from experiments, r²SCAN+rVV10 was off by 0.34 eV on average (55% of their mean size), and too low in 9. Of 24 differences over 0.3 eV between those cases, r²SCAN+rVV10 had the right sign in 24, and was off by 0.26 eV (35%) on average. Most of the references are for a rigid face, where ours relaxes. That of H₂ on Ru is on the way in from the gas, where ours is a later saddle. No precursor was checked. RPBE has no dispersion term, so can put a state that dispersion binds, as it does a large adsorbed molecule, far too high. The methods' agreement is therefore also counted without it."], "members": [{"member": "Cl", "note": "Its own record lists a doubt.", "r²SCAN+rVV10": -2.62, "rev-vdW-DF2": -2.08, "RPBE": -0.21}, {"member": "NMe₂", "note": "Its own record lists a doubt.", "r²SCAN+rVV10": -3.97, "rev-vdW-DF2": -3.23, "RPBE": 0.47}], "agreement": {"margin": 0.03, "all methods but RPBE": {"on_each_member's_sign": {"agree": 2, "disagree": 0}, "on_each_pair's_order": {"agree": 1, "disagree": 0}}, "all methods": {"on_each_member's_sign": {"agree": 1, "disagree": 1}, "on_each_pair's_order": {"agree": 0, "disagree": 1}}, "rev-vdW-DF2 against r²SCAN+rVV10": {"on_each_member's_sign": {"agree": 2, "disagree": 0}, "on_each_pair's_order": {"agree": 1, "disagree": 0}, "mean_difference": 0.64, "mean_absolute_difference_as_percent_of_the_mean_size": 19.4, "mean_absolute_difference_in_changes_between_members_as_percent_of_their_mean_size": 14.8}, "RPBE against r²SCAN+rVV10": {"on_each_member's_sign": {"agree": 1, "disagree": 1}, "on_each_pair's_order": {"agree": 0, "disagree": 1}, "mean_difference": 3.43, "mean_absolute_difference_as_percent_of_the_mean_size": 103.9, "mean_absolute_difference_in_changes_between_members_as_percent_of_their_mean_size": 150.4}}}]}